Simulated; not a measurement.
{"material": "CuZn(110) on TiSi-ended Ti₅Si₃(10−11) (Mn₅Si₃ structure)", "family": "metal films on silicides and a germanide", "design": {"metal": "CuZn(110)", "substrate": "Ti5Si3(10-11):TiSi"}, "interface": "CuZn(110) on TiSi-ended Ti₅Si₃(10−11) (Mn₅Si₃ structure)", "metal_structure": "caesium chloride", "model": "A clean film on a clean face, at 0 K. It is strained to a common cell with at least six of its atoms to a layer, and never to a smaller one or a multiple of that, even where the two lattices match, so it usually meets the face at many different sites. The work of adhesion is the work to part them, or twice the metal's surface energy if that is less. The contact angle follows from it by the Young–Dupré equation.", "method": "r²SCAN+rVV10 with PAW at 450 eV, in the DFT code. The learned potential PET-MAD searched for the face's reconstruction and the film's placing, and DFT relaxed the lowest that it found, with the ceramic's lower half held and the film's outer layers rigid. There is no dipole correction. Each material's crystal and surface energy, and an insulator's band edges, were calculated once beforehand, and aren't among this design's timed runs.", "check_against_measurements": {"summary": "No measurement of wetting was found for these crystals, so the values are unchecked. On insulating oxides and halides, the same method's changes were 0.73 J/m² off, against 0.84 for predicting none.", "properties": {}}, "warnings": ["This face's ending names its highest atoms, or an ionic crystal's highest cation, which needn't make up its whole outer plane.", "The film is perfectly ordered, and none of its elements is let gather at a face. Its contact angle is only formal."], "caution": "Some of these results are doubtful; see the notes after them.", "work_of_adhesion_J_per_m2": 3.13, "work_to_part_J_per_m2": 3.13, "work_to_part_before_sides_relax_J_per_m2": 4.35, "work_to_part_by_PET_MAD_J_per_m2": 2.74, "given_back_as_sides_relax_J_per_m2": {"film": 1.03, "ceramic": 0.19}, "contact_angle_degrees": 20, "metal_surface_energy_J_per_m2": 1.61, "ceramic_surface_energy_mean_of_both_faces_J_per_m2": 2.6, "first_layer_above_highest_ceramic_atom_angstrom": 1.13, "first_layer_to_nearest_ceramic_atom": {"Cu–Ti": {"least_angstrom": 2.58, "mean_angstrom": 2.78, "film_atoms": 10, "film_atoms_near_the_least": 9, "near_means_within_angstrom": 0.35}, "Cu–Si": {"least_angstrom": 2.27, "mean_angstrom": 2.41, "film_atoms": 10, "film_atoms_near_the_least": 9, "near_means_within_angstrom": 0.35}, "Zn–Ti": {"least_angstrom": 2.62, "mean_angstrom": 2.8, "film_atoms": 10, "film_atoms_near_the_least": 9, "near_means_within_angstrom": 0.35}, "Zn–Si": {"least_angstrom": 2.48, "mean_angstrom": 3.16, "film_atoms": 10, "film_atoms_near_the_least": 3, "near_means_within_angstrom": 0.35}}, "in_the_top_angstrom_of_a_cell_of_the_bare_face": "3 Ti and 3 Si", "area_angstrom2": 122.1, "film_principal_strains": [0.0587, -0.0348], "angle_as_laid_between_film_shortest_in_plane_bond_and_face_shortest_repeat_degrees": 50.8, "k_mesh": [3, 2, 1], "crystals": ["Ti₅Si₃ is indexed in P63/mcm, with a = 7.432 Å, c = 5.100 Å, as DFT relaxed it. It started from the Crystallography Open Database's entry 1541130, which PET-MAD relaxed first.", "CuZn is indexed in Pm-3m, with a = 2.906 Å, as DFT relaxed it. It started from the Crystallography Open Database's entry 9008814, which PET-MAD relaxed first."], "structure_relaxed_by_PET_MAD": {"cell_angstrom": [[-5.95, 6.771, 0.0], [-12.077, -6.771, 0.0], [0.0, 0.0, 30.046]], "elements": ["Ti", "Ti", "Ti", "Ti", "Si", "Si", "Ti", "Ti", "Ti", "Ti", "Si", "Si", "Ti", "Ti", "Si", "Si", "Ti", "Ti", "Ti", "Ti", "Si", "Si", "Ti", "Ti", "Ti", "Ti", "Si", "Si", "Ti", "Ti", "Si", "Si", "Ti", "Ti", "Ti", "Ti", "Si", "Si", "Ti", "Ti", "Ti", "Ti", "Si", "Si", "Ti", "Ti", "Si", "Si", "Ti", "Ti", "Ti", "Ti", "Si", "Si", "Ti", "Ti", "Ti", "Ti", "Si", "Si", "Ti", "Ti", "Si", "Si", "Ti", "Ti", "Ti", "Ti", "Si", "Si", "Ti", "Ti", "Ti", "Ti", "Si", "Si", "Ti", "Ti", "Si", "Si", "Ti", "Ti", "Ti", "Ti", "Si", "Si", "Ti", "Ti", "Ti", "Ti", "Si", "Si", "Ti", "Ti", "Si", "Si", "Zn", "Zn", "Zn", "Zn", "Zn", "Zn", "Zn", "Zn", "Zn", "Zn", "Cu", "Cu", "Cu", "Cu", "Cu", "Cu", "Cu", "Cu", "Cu", "Cu", "Zn", "Zn", "Zn", "Zn", "Zn", "Zn", "Zn", "Zn", "Zn", "Zn", "Cu", "Cu", "Cu", "Cu", "Cu", "Cu", "Cu", "Cu", "Cu", "Cu", "Zn", "Zn", "Zn", "Zn", "Zn", "Zn", "Zn", "Zn", "Zn", "Zn", "Cu", "Cu", "Cu", "Cu", "Cu", "Cu", "Cu", "Cu", "Cu", "Cu", "Zn", "Zn", "Zn", "Zn", "Zn", "Zn", "Zn", "Zn", "Zn", "Zn", "Cu", "Cu", "Cu", "Cu", "Cu", "Cu", "Cu", "Cu", "Cu", "Cu"], "positions_angstrom": [[-3.651, 2.605, 5.5], [-12.665, 2.605, 5.5], [-10.896, -4.0, 5.7], [-7.832, 2.77, 5.7], [-3.85, 0.12, 5.846], [-12.864, 0.12, 5.846], [-1.268, 0.476, 5.846], [-10.282, 0.476, 5.846], [-5.739, 4.661, 6.399], [-8.802, -2.11, 6.399], [-7.718, 0.254, 6.165], [-16.731, 0.254, 6.165], [-14.76, -1.541, 6.44], [-5.746, -1.541, 6.44], [-13.372, -3.731, 6.533], [-10.308, 3.04, 6.533], [-5.732, 1.572, 7.215], [-14.746, 1.572, 7.215], [-11.75, -1.807, 7.283], [-8.686, 4.964, 7.283], [-4.104, 3.46, 7.873], [-7.168, -3.311, 7.873], [-2.686, 1.252, 7.895], [-11.7, 1.252, 7.895], [-11.771, -4.865, 8.243], [-8.707, 1.906, 8.243], [-9.792, -0.498, 8.226], [-6.728, 6.273, 8.226], [-16.212, -0.82, 8.548], [-7.198, -0.82, 8.548], [-13.636, -0.396, 8.6], [-4.622, -0.396, 8.6], [-6.443, 3.924, 9.23], [-9.506, -2.847, 9.23], [-13.966, -2.857, 9.218], [-10.902, 3.914, 9.218], [-6.73, 1.439, 9.786], [-9.794, -5.332, 9.786], [-4.148, 1.856, 9.914], [-13.162, 1.856, 9.914], [-11.693, -0.834, 10.229], [-2.68, -0.834, 10.229], [-1.565, 1.589, 10.231], [-10.578, 1.589, 10.231], [-17.672, -0.161, 10.554], [-8.658, -0.161, 10.554], [-4.212, 4.385, 10.652], [-7.276, -2.386, 10.652], [-11.709, -3.852, 11.245], [-8.637, 2.903, 11.25], [-14.636, -0.519, 11.199], [-5.632, -0.515, 11.22], [-10.046, -1.989, 11.824], [-6.987, 4.773, 11.836], [-5.594, 2.54, 11.927], [-8.655, -4.227, 11.912], [-14.663, -3.538, 12.269], [-11.594, 3.212, 12.27], [-3.669, 0.777, 12.21], [-12.684, 0.775, 12.224], [-1.091, 0.544, 12.55], [-10.111, 0.524, 12.579], [-7.538, 0.932, 12.653], [-10.58, -5.838, 12.614], [-12.42, -1.54, 13.288], [-3.395, -1.552, 13.246], [-4.759, 5.236, 13.238], [-7.835, -1.549, 13.288], [-12.733, -3.999, 13.887], [-9.636, 2.759, 13.881], [-7.075, 3.17, 13.956], [-10.179, -3.569, 13.894], [-5.543, 0.533, 14.153], [-14.569, 0.443, 14.147], [-4.473, 2.933, 14.328], [-7.605, -3.896, 14.357], [-2.61, 1.152, 14.544], [-11.626, 1.151, 14.585], [-10.189, -1.093, 14.605], [-7.093, 5.661, 14.512], [-14.586, -2.627, 15.398], [-5.581, -2.634, 15.175], [-8.544, 0.788, 15.269], [-11.561, -6.01, 15.156], [-12.978, -0.648, 15.861], [-4.004, -0.673, 15.765], [-11.609, -2.897, 16.055], [-8.479, 3.966, 16.096], [-5.426, 4.613, 16.163], [-8.554, -2.213, 16.202], [-6.496, 2.113, 16.28], [-9.534, -4.657, 16.075], [-3.952, 1.875, 16.798], [-12.989, 1.862, 16.874], [-13.383, -4.66, 16.579], [-10.366, 2.229, 16.559], [-8.564, -0.291, 18.184], [-5.69, -2.198, 18.028], [-8.311, 2.376, 18.32], [-10.52, -2.421, 18.388], [-13.874, 3.804, 18.639], [-15.623, -2.435, 18.108], [-11.381, -6.614, 18.002], [-13.447, -0.712, 18.379], [-15.728, -7.352, 18.259], [-19.194, -1.655, 18.502], [-11.032, 2.207, 18.735], [-5.983, 0.504, 18.447], [-1.692, -0.247, 16.616], [-10.757, -0.207, 16.834], [-6.488, -0.452, 16.312], [-15.335, -0.289, 16.59], [-13.211, -3.222, 18.436], [-9.389, -5.018, 18.341], [-17.902, -3.732, 18.42], [-13.705, -5.786, 18.699], [-11.124, 0.652, 20.472], [-7.339, -1.009, 20.383], [-9.749, 3.632, 20.348], [-12.093, -1.974, 20.404], [-9.103, -3.822, 20.581], [-16.972, -2.477, 20.39], [-13.675, -4.429, 20.612], [-15.68, 0.2, 20.345], [-6.122, 1.563, 20.558], [-14.626, -7.274, 20.526], [-8.657, 1.201, 20.433], [-4.962, -0.901, 20.384], [-19.38, -2.986, 20.518], [-9.708, -1.37, 20.464], [-6.321, -3.365, 20.506], [-14.546, -2.093, 20.408], [-11.393, -4.582, 19.707], [-13.352, 1.318, 19.748], [-15.933, -4.905, 19.541], [-12.205, -6.891, 20.455], [-9.208, -0.133, 22.491], [-5.62, -2.164, 22.491], [-7.982, 2.576, 22.491], [-10.433, -2.841, 22.491], [-12.795, 1.898, 22.491], [-15.246, -3.518, 22.491], [-11.659, -5.55, 22.491], [-14.021, -0.81, 22.491], [-16.472, -6.227, 22.491], [-18.834, -1.487, 22.491], [-10.389, 2.237, 22.491], [-6.801, 0.206, 22.491], [-3.213, -1.826, 22.491], [-11.614, -0.471, 22.491], [-8.026, -2.503, 22.491], [-16.427, -1.148, 22.491], [-12.84, -3.18, 22.491], [-9.252, -5.211, 22.491], [-17.653, -3.857, 22.491], [-14.065, -5.888, 22.491], [-11.001, 0.883, 24.546], [-7.414, -1.148, 24.546], [-9.776, 3.591, 24.546], [-12.227, -1.826, 24.546], [-8.639, -3.857, 24.546], [-17.04, -2.503, 24.546], [-13.452, -4.534, 24.546], [-15.814, 0.206, 24.546], [-6.188, 1.56, 24.546], [-14.678, -7.242, 24.546], [-8.595, 1.221, 24.546], [-5.007, -0.81, 24.546], [-19.447, -2.841, 24.546], [-9.82, -1.487, 24.546], [-6.233, -3.518, 24.546], [-14.634, -2.164, 24.546], [-11.046, -4.195, 24.546], [-13.408, 0.544, 24.546], [-15.859, -4.872, 24.546], [-12.271, -6.904, 24.546]]}, "structure_relaxed_by_DFT": {"cell_angstrom": [[-5.95, 6.771, 0.0], [-12.077, -6.771, 0.0], [0.0, 0.0, 30.046]], "elements": ["Ti", "Ti", "Ti", "Ti", "Si", "Si", "Ti", "Ti", "Ti", "Ti", "Si", "Si", "Ti", "Ti", "Si", "Si", "Ti", "Ti", "Ti", "Ti", "Si", "Si", "Ti", "Ti", "Ti", "Ti", "Si", "Si", "Ti", "Ti", "Si", "Si", "Ti", "Ti", "Ti", "Ti", "Si", "Si", "Ti", "Ti", "Ti", "Ti", "Si", "Si", "Ti", "Ti", "Si", "Si", "Ti", "Ti", "Ti", "Ti", "Si", "Si", "Ti", "Ti", "Ti", "Ti", "Si", "Si", "Ti", "Ti", "Si", "Si", "Ti", "Ti", "Ti", "Ti", "Si", "Si", "Ti", "Ti", "Ti", "Ti", "Si", "Si", "Ti", "Ti", "Si", "Si", "Ti", "Ti", "Ti", "Ti", "Si", "Si", "Ti", "Ti", "Ti", "Ti", "Si", "Si", "Ti", "Ti", "Si", "Si", "Zn", "Zn", "Zn", "Zn", "Zn", "Zn", "Zn", "Zn", "Zn", "Zn", "Cu", "Cu", "Cu", "Cu", "Cu", "Cu", "Cu", "Cu", "Cu", "Cu", "Zn", "Zn", "Zn", "Zn", "Zn", "Zn", "Zn", "Zn", "Zn", "Zn", "Cu", "Cu", "Cu", "Cu", "Cu", "Cu", "Cu", "Cu", "Cu", "Cu", "Zn", "Zn", "Zn", "Zn", "Zn", "Zn", "Zn", "Zn", "Zn", "Zn", "Cu", "Cu", "Cu", "Cu", "Cu", "Cu", "Cu", "Cu", "Cu", "Cu", "Zn", "Zn", "Zn", "Zn", "Zn", "Zn", "Zn", "Zn", "Zn", "Zn", "Cu", "Cu", "Cu", "Cu", "Cu", "Cu", "Cu", "Cu", "Cu", "Cu"], "positions_angstrom": [[-3.651, 2.605, 5.5], [-12.665, 2.605, 5.5], [-10.896, -4.0, 5.7], [-7.832, 2.77, 5.7], [-3.85, 0.12, 5.846], [-12.864, 0.12, 5.846], [-1.268, 0.476, 5.846], [-10.282, 0.476, 5.846], [-5.739, 4.661, 6.399], [-8.802, -2.11, 6.399], [-7.718, 0.254, 6.165], [-16.731, 0.254, 6.165], [-14.76, -1.541, 6.44], [-5.746, -1.541, 6.44], [-13.372, -3.731, 6.533], [-10.308, 3.04, 6.533], [-5.732, 1.572, 7.215], [-14.746, 1.572, 7.215], [-11.75, -1.807, 7.283], [-8.686, 4.964, 7.283], [-4.104, 3.46, 7.873], [-7.168, -3.311, 7.873], [-2.686, 1.252, 7.895], [-11.7, 1.252, 7.895], [-11.771, -4.865, 8.243], [-8.707, 1.906, 8.243], [-9.792, -0.498, 8.226], [-6.728, 6.273, 8.226], [-16.212, -0.82, 8.548], [-7.198, -0.82, 8.548], [-13.636, -0.396, 8.6], [-4.622, -0.396, 8.6], [-6.443, 3.924, 9.23], [-9.506, -2.847, 9.23], [-13.966, -2.857, 9.218], [-10.902, 3.914, 9.218], [-6.73, 1.439, 9.786], [-9.794, -5.332, 9.786], [-4.148, 1.856, 9.914], [-13.162, 1.856, 9.914], [-11.693, -0.834, 10.229], [-2.68, -0.834, 10.229], [-1.565, 1.589, 10.231], [-10.578, 1.589, 10.231], [-17.672, -0.161, 10.554], [-8.658, -0.161, 10.554], [-4.212, 4.385, 10.652], [-7.276, -2.386, 10.652], [-11.695, -3.861, 11.233], [-8.625, 2.896, 11.243], [-14.633, -0.523, 11.183], [-5.633, -0.519, 11.206], [-10.054, -1.99, 11.834], [-6.992, 4.773, 11.855], [-5.581, 2.537, 11.932], [-8.647, -4.231, 11.907], [-14.669, -3.552, 12.266], [-11.599, 3.206, 12.265], [-3.658, 0.757, 12.192], [-12.671, 0.758, 12.201], [-1.08, 0.546, 12.55], [-10.094, 0.523, 12.574], [-7.515, 0.916, 12.645], [-10.554, -5.86, 12.591], [-12.42, -1.551, 13.264], [-3.393, -1.555, 13.251], [-4.746, 5.215, 13.216], [-7.83, -1.564, 13.257], [-12.749, -4.007, 13.901], [-9.638, 2.758, 13.884], [-7.073, 3.146, 13.954], [-10.184, -3.6, 13.872], [-5.504, 0.507, 14.135], [-14.534, 0.422, 14.113], [-4.476, 2.919, 14.348], [-7.623, -3.909, 14.36], [-2.618, 1.12, 14.537], [-11.631, 1.143, 14.561], [-10.195, -1.111, 14.582], [-7.084, 5.639, 14.491], [-14.569, -2.632, 15.387], [-5.579, -2.647, 15.128], [-8.519, 0.788, 15.216], [-11.531, -6.024, 15.117], [-12.954, -0.674, 15.848], [-4.023, -0.708, 15.786], [-11.58, -2.927, 16.04], [-8.464, 3.941, 16.08], [-5.394, 4.621, 16.144], [-8.56, -2.24, 16.187], [-6.462, 2.091, 16.277], [-9.504, -4.686, 16.023], [-3.907, 1.858, 16.803], [-12.956, 1.855, 16.848], [-13.354, -4.675, 16.554], [-10.339, 2.22, 16.497], [-8.543, -0.295, 18.152], [-5.566, -2.242, 17.981], [-8.226, 2.366, 18.301], [-10.454, -2.426, 18.354], [-13.803, 3.851, 18.631], [-15.615, -2.402, 18.089], [-11.35, -6.6, 17.959], [-13.423, -0.727, 18.357], [-15.648, -7.375, 18.223], [-19.14, -1.68, 18.456], [-10.909, 2.153, 18.697], [-5.914, 0.481, 18.37], [-1.646, -0.261, 16.593], [-10.711, -0.22, 16.796], [-6.51, -0.493, 16.289], [-15.302, -0.27, 16.586], [-13.177, -3.233, 18.378], [-9.396, -4.93, 18.283], [-17.818, -3.754, 18.382], [-13.662, -5.786, 18.666], [-11.179, 0.555, 20.368], [-7.314, -0.991, 20.339], [-9.714, 3.642, 20.292], [-12.068, -2.032, 20.34], [-9.082, -3.842, 20.523], [-16.924, -2.544, 20.352], [-13.703, -4.416, 20.555], [-15.618, 0.211, 20.257], [-6.217, 1.549, 20.483], [-14.579, -7.308, 20.481], [-8.777, 1.198, 20.356], [-4.933, -0.895, 20.305], [-19.345, -2.976, 20.462], [-9.672, -1.409, 20.429], [-6.248, -3.391, 20.44], [-14.521, -2.062, 20.334], [-11.394, -4.598, 19.707], [-13.317, 1.361, 19.597], [-15.962, -5.13, 19.594], [-12.144, -6.952, 20.391], [-9.229, -0.136, 22.416], [-5.641, -2.167, 22.416], [-8.003, 2.572, 22.416], [-10.454, -2.844, 22.416], [-12.816, 1.895, 22.416], [-15.267, -3.521, 22.416], [-11.68, -5.553, 22.416], [-14.042, -0.813, 22.416], [-16.493, -6.23, 22.416], [-18.855, -1.49, 22.416], [-10.41, 2.234, 22.416], [-6.822, 0.203, 22.416], [-3.234, -1.828, 22.416], [-11.635, -0.474, 22.416], [-8.048, -2.506, 22.416], [-16.448, -1.152, 22.416], [-12.861, -3.183, 22.416], [-9.273, -5.214, 22.416], [-17.674, -3.86, 22.416], [-14.086, -5.891, 22.416], [-11.022, 0.88, 24.471], [-7.435, -1.152, 24.471], [-9.797, 3.588, 24.471], [-12.248, -1.829, 24.471], [-8.66, -3.86, 24.471], [-17.061, -2.506, 24.471], [-13.474, -4.537, 24.471], [-15.836, 0.203, 24.471], [-6.209, 1.557, 24.471], [-14.699, -7.245, 24.471], [-8.616, 1.218, 24.471], [-5.028, -0.813, 24.471], [-19.468, -2.844, 24.471], [-9.841, -1.49, 24.471], [-6.254, -3.521, 24.471], [-14.655, -2.167, 24.471], [-11.067, -4.198, 24.471], [-13.429, 0.541, 24.471], [-15.88, -4.875, 24.471], [-12.292, -6.907, 24.471]]}, "notes_on_the_results": {"warnings": ["The first layer's atoms have moved sideways against one another by 1.1 Å in rms, so that layer has turned or rearranged under the rest of the film, and the results are for that structure. In PET-MAD this placing takes 2.74 J/m² to part, against a median of 2.60 for all 16.", "The first layer has been pulled out of shape. For 4 of its 10 Cu, the nearest atom of the film's other layers is 3.68 to 4.16 Å away, against 2.54 Å as it was laid. Parting the film just behind that layer wasn't calculated.", "The ceramic's top, from which the height is taken, is at its highest Ti, and 0.28 Å above the bare face's. Of the atoms in its outer 1 Å, 4 of 6 Ti have risen by 0.16 to 0.28 Å, 1 of 6 Si has risen by 0.14 Å and 1 of 6 Si has sunk by 0.22 Å. The rest have kept their heights within 0.1 Å.", "In every placing that PET-MAD tried, some atom left its layer, so this interface is not abrupt."]}, "run_times": ["search of a film's placings with PET-MAD (176 atoms): 493 s on 16 vCPUs (AMD EPYC).", "r²SCAN+rVV10 relaxation of a slab, 7 runs (80 to 176 atoms): 43 to 1,450 s each on 16 vCPUs (AMD EPYC)."]}